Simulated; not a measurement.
{"formula": "Ba2Sc2Si2O", "space_group": "I4/mmm", "property": "band gap", "method": {"name": "HSE06, without phonons or spin–orbit coupling", "program": "dft", "known_error": "In our tests HSE06 closed several narrow gaps, of up to 0.3 eV, and an optical one of 0.75 eV. A zero can also be false where the real crystal has a lower symmetry."}, "notes": ["The calculation keeps the crystal's symmetry, so it could miss a gap that needs orbitals or charges to order, or atoms to pair."], "caution": "The crystal's structure or ground state is in some doubt; see the notes after the results.", "structure": {"cell": {"a": 4.429, "c": 17.324}, "sites": [["Ba", "4e", 0, 0, 0.1696], ["Sc", "4c", 0, 0.5, 0], ["Si", "4e", 0, 0, 0.3925], ["O", "2a", 0, 0, 0]], "relaxed_in": "r²SCAN+rVV10", "starting_structure": "a guess, made by putting other elements into another crystal's structure, and relaxing or resizing it with learned potentials"}, "values": {"band_gap_eV": 0.0}, "ground_state": {"method": "r²SCAN+rVV10", "program": "dft", "energy_above_hull_meV_per_atom": 0, "band_gap_eV": 0.0, "magnetic_order": "none"}, "notes_on_the_results": {"notes": ["The bands touch, cross or nearly do, so any gap is under 0.05 eV.", "The band edges aren't followed once the gap has closed, so how far the bands overlap or have crossed is unknown.", "The remaining notes are on the crystal's structure and ground state.", "The ground state's bands, in r²SCAN+rVV10, touch or overlap only slightly, and that functional can close a real gap."]}, "run_times": {"this_property": ["HSE06 single point with band energies (7 atoms, 147 k-points, bands at 4 k-points): 78 s on 16 vCPUs (AMD EPYC)."]}}